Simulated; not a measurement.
{"series": "Ions by the loss of OH from Ti(NMe2)ₙ(OH)2, in the gas", "what_changes": "the number of NMe2 ligands, n", "about": "These values are gathered from the members' own records, and the series may have further members that aren't given here. A pair of members is compared in the methods that have both. The methods disagree on it if two put it in opposite orders, each by more than any stated margin, and it's otherwise too close to tell if one is within that margin. Signs are counted likewise. A percentage is null where the mean size is within the margin. Agreement between methods doesn't show that they're right.", "quantities": [{"quantity": "the threshold at 0 K of dissociative attachment, with the electron on what is lost, in eV", "methods_and_checks": ["A threshold is the least energy that an electron has to bring for the parts at rest, with no barrier or resonance calculated, and a negative one means that the step gives out energy. Single points in PySCF, in a triple-zeta basis with diffuse functions (quadruple zeta for CCSD(T)), on ωB97X-D3(BJ) structures, with a shared spin–orbit shift and, unless the value is vertical, zero-point energy. A member may never have been made. Each ion has the lowest form that any start reached. Other isomers weren't searched for, and may lie lower. Thresholds of attachment aren't checked against measurements."], "members": [{"member": "e⁻ + Ti(NMe2)(OH)2 → Ti(NMe2)(OH) + OH⁻", "ωB97M-V": 3.56, "PBE0-D3(BJ)": 3.56, "r²SCAN-D4": 3.64, "B2GP-PLYP-D3(BJ)": 3.57, "CCSD(T)": 3.69}, {"member": "e⁻ + Ti(NMe2)2(OH)2 → Ti(NMe2)2(OH) + OH⁻", "ωB97M-V": 2.97, "PBE0-D3(BJ)": 3.09, "r²SCAN-D4": 3.28, "B2GP-PLYP-D3(BJ)": 3.2}], "agreement": {"margin": 0.05, "all methods": {"on_each_member's_sign": {"agree": 2, "disagree": 0}, "on_each_pair's_order": {"agree": 1, "disagree": 0}}, "PBE0-D3(BJ) against ωB97M-V": {"on_each_member's_sign": {"agree": 2, "disagree": 0}, "on_each_pair's_order": {"agree": 1, "disagree": 0}, "mean_difference": 0.06, "mean_absolute_difference_as_percent_of_the_mean_size": 1.8, "mean_absolute_difference_in_changes_between_members_as_percent_of_their_mean_size": 20.3}, "r²SCAN-D4 against ωB97M-V": {"on_each_member's_sign": {"agree": 2, "disagree": 0}, "on_each_pair's_order": {"agree": 1, "disagree": 0}, "mean_difference": 0.195, "mean_absolute_difference_as_percent_of_the_mean_size": 6.0, "mean_absolute_difference_in_changes_between_members_as_percent_of_their_mean_size": 39.0}, "B2GP-PLYP-D3(BJ) against ωB97M-V": {"on_each_member's_sign": {"agree": 2, "disagree": 0}, "on_each_pair's_order": {"agree": 1, "disagree": 0}, "mean_difference": 0.12, "mean_absolute_difference_as_percent_of_the_mean_size": 3.7, "mean_absolute_difference_in_changes_between_members_as_percent_of_their_mean_size": 37.3}}}, {"quantity": "the threshold at 0 K of dissociative ionisation, in eV", "methods_and_checks": ["A threshold is the least energy that an electron has to bring for the parts at rest, with no barrier or resonance calculated, and a negative one means that the step gives out energy. Single points in PySCF, in a triple-zeta basis with diffuse functions (quadruple zeta for CCSD(T)), on ωB97X-D3(BJ) structures, with a shared spin–orbit shift and, unless the value is vertical, zero-point energy. A member may never have been made. Each ion has the lowest form that any start reached. Other isomers weren't searched for, and may lie lower. The check that follows covers only the members that are marked as within it. On 16 measured thresholds of dissociative ionisation (of halomethanes, three hydrides and three carbonyls), ωB97M-V is off by a mean of 0.25 eV (2.1%), which passes the limit of 3% that was set beforehand, as do its trends."], "members": [{"member": "e⁻ + Ti(NMe2)(OH)2 → Ti(NMe2)(OH)⁺ + OH + 2 e⁻", "ωB97M-V": 11.39, "PBE0-D3(BJ)": 11.28, "r²SCAN-D4": 11.4, "B2GP-PLYP-D3(BJ)": 11.41, "CCSD(T)": 11.61}, {"member": "e⁻ + Ti(NMe2)2(OH)2 → Ti(NMe2)2(OH)⁺ + OH + 2 e⁻", "ωB97M-V": 10.83, "PBE0-D3(BJ)": 10.68, "r²SCAN-D4": 10.71, "B2GP-PLYP-D3(BJ)": 10.72}], "agreement": {"margin": 0.05, "all methods": {"on_each_member's_sign": {"agree": 2, "disagree": 0}, "on_each_pair's_order": {"agree": 1, "disagree": 0}}, "PBE0-D3(BJ) against ωB97M-V": {"on_each_member's_sign": {"agree": 2, "disagree": 0}, "on_each_pair's_order": {"agree": 1, "disagree": 0}, "mean_difference": -0.13, "mean_absolute_difference_as_percent_of_the_mean_size": 1.2, "mean_absolute_difference_in_changes_between_members_as_percent_of_their_mean_size": 7.1}, "r²SCAN-D4 against ωB97M-V": {"on_each_member's_sign": {"agree": 2, "disagree": 0}, "on_each_pair's_order": {"agree": 1, "disagree": 0}, "mean_difference": -0.055, "mean_absolute_difference_as_percent_of_the_mean_size": 0.6, "mean_absolute_difference_in_changes_between_members_as_percent_of_their_mean_size": 23.2}, "B2GP-PLYP-D3(BJ) against ωB97M-V": {"on_each_member's_sign": {"agree": 2, "disagree": 0}, "on_each_pair's_order": {"agree": 1, "disagree": 0}, "mean_difference": -0.045, "mean_absolute_difference_as_percent_of_the_mean_size": 0.6, "mean_absolute_difference_in_changes_between_members_as_percent_of_their_mean_size": 23.2}}}, {"quantity": "the threshold at 0 K of dissociative attachment, with the electron on what remains, in eV", "methods_and_checks": ["A threshold is the least energy that an electron has to bring for the parts at rest, with no barrier or resonance calculated, and a negative one means that the step gives out energy. Single points in PySCF, in a triple-zeta basis with diffuse functions (quadruple zeta for CCSD(T)), on ωB97X-D3(BJ) structures, with a shared spin–orbit shift and, unless the value is vertical, zero-point energy. A member may never have been made. Each ion has the lowest form that any start reached. Other isomers weren't searched for, and may lie lower. Thresholds of attachment aren't checked against measurements."], "members": [{"member": "e⁻ + Ti(NMe2)(OH)2 → Ti(NMe2)(OH)⁻ + OH", "note": "In the reference determinant of CCSD(T), Ti(NMe2)(OH)⁻ is a mixture of spins (⟨S²⟩ is 1.08, against 0.75 for a pure doublet), which makes CCSD(T) and B2GP-PLYP-D3(BJ) less sure.", "ωB97M-V": 4.84, "PBE0-D3(BJ)": 4.86, "r²SCAN-D4": 5.03, "B2GP-PLYP-D3(BJ)": 5.07, "CCSD(T)": 4.98}, {"member": "e⁻ + Ti(NMe2)2(OH)2 → Ti(NMe2)2(OH)⁻ + OH", "note": "The methods disagree on the spin of Ti(NMe2)2(OH)⁻: the triplet is lower in PBE0-D3(BJ) and B2GP-PLYP-D3(BJ), by up to 0.10 eV. The relaxed Ti(NMe2)2(OH)⁻ is taken as the singlet in every method. In ωB97M-V, Ti(NMe2)2(OH)⁻ is a mixture of spins (⟨S²⟩ is 0.16, against 0.00 for a pure singlet), and no energy is corrected for that.", "ωB97M-V": 4.66, "PBE0-D3(BJ)": 4.75, "r²SCAN-D4": 4.91, "B2GP-PLYP-D3(BJ)": 5.1}], "agreement": {"margin": 0.05, "all methods": {"on_each_member's_sign": {"agree": 2, "disagree": 0}, "on_each_pair's_order": {"agree": 0, "disagree": 0, "too_close_to_tell": 1}}, "PBE0-D3(BJ) against ωB97M-V": {"on_each_member's_sign": {"agree": 2, "disagree": 0}, "on_each_pair's_order": {"agree": 1, "disagree": 0}, "mean_difference": 0.055, "mean_absolute_difference_as_percent_of_the_mean_size": 1.2, "mean_absolute_difference_in_changes_between_members_as_percent_of_their_mean_size": 38.9}, "r²SCAN-D4 against ωB97M-V": {"on_each_member's_sign": {"agree": 2, "disagree": 0}, "on_each_pair's_order": {"agree": 1, "disagree": 0}, "mean_difference": 0.22, "mean_absolute_difference_as_percent_of_the_mean_size": 4.6, "mean_absolute_difference_in_changes_between_members_as_percent_of_their_mean_size": 33.3}, "B2GP-PLYP-D3(BJ) against ωB97M-V": {"on_each_member's_sign": {"agree": 2, "disagree": 0}, "on_each_pair's_order": {"agree": 0, "disagree": 0, "too_close_to_tell": 1}, "mean_difference": 0.335, "mean_absolute_difference_as_percent_of_the_mean_size": 7.1, "mean_absolute_difference_in_changes_between_members_as_percent_of_their_mean_size": 116.7}}}]}